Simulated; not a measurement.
{"material": "amorphous Ti₃₉Al₃₇Hf₂₄ oxide", "nominal_atomic_percent": {"Al": 13.14, "Hf": 8.53, "O": 64.48, "Ti": 13.85}, "how_its_cells_were_made": "The learned potential PET-MAD-S 1.6 cooled 6 melts of about 101 atoms (starting temperature 3800 to 4400 K) at 84 to 98 K/ps, with its pressure corrected to DFT's, to 45% of their starting temperature, and then to 300 K in a few ps. VASP, in r²SCAN+rVV10 without spin, then relaxed each glass's atoms and volume at 0 K. Springs kept the hot anions from pairing. So fast a quench leaves more disorder than a real glass has, and the composition may really crystallise or unmix.", "cell": "Number 3 of 6. One cell's values scatter about the glass's.", "atoms_in_the_cell": {"Al": 14, "Hf": 9, "O": 67, "Ti": 14}, "structure": {"method": "A learned potential's quench, last relaxed in r²SCAN+rVV10 by our DFT code.", "cubic_cell_side_angstrom": 10.549, "positions_angstrom": {"Al": [[1.82, 1.07, 10.04], [0.43, 3.46, 0.34], [6.72, 2.29, 1.2], [0.7, 0.34, 7.37], [4.09, 5.56, 7.91], [1.28, 9.84, 4.7], [3.15, 7.79, 6.15], [4.62, 2.04, 10.24], [0.06, 9.2, 9.56], [10.48, 4.84, 8.29], [7.15, 0.96, 4.14], [3.4, 3.15, 1.88], [2.74, 1.58, 4.76], [4.16, 0.17, 3.06]], "Hf": [[8.03, 7.78, 10.36], [7.93, 9.9, 7.59], [8.8, 1.92, 9.59], [3.99, 7.64, 1.64], [0.99, 7.03, 3.8], [6.22, 2.59, 7.12], [2.84, 8.76, 9.0], [10.38, 7.63, 7.01], [9.76, 0.23, 1.82]], "O": [[5.53, 4.22, 4.61], [1.15, 0.7, 5.73], [6.98, 9.42, 9.42], [0.96, 9.18, 7.92], [1.15, 4.72, 9.77], [9.19, 8.37, 8.61], [2.53, 7.83, 2.92], [7.04, 6.57, 8.93], [5.73, 10.38, 6.97], [8.35, 1.29, 0.92], [8.4, 10.49, 3.24], [7.2, 8.17, 4.14], [5.06, 3.21, 1.03], [4.32, 8.11, 10.2], [2.81, 10.39, 4.13], [1.5, 8.26, 5.53], [6.9, 4.23, 7.94], [4.77, 5.06, 9.44], [4.24, 9.69, 1.66], [2.02, 1.15, 8.27], [1.82, 3.1, 4.7], [7.0, 2.35, 2.93], [9.67, 9.42, 6.19], [9.7, 7.1, 5.07], [9.52, 6.19, 10.37], [6.39, 8.33, 1.16], [3.53, 4.63, 2.96], [7.26, 3.21, 10.3], [1.04, 6.01, 7.19], [2.88, 6.24, 0.75], [3.27, 9.5, 7.07], [9.73, 3.89, 1.6], [0.25, 1.68, 0.12], [1.56, 9.94, 10.33], [9.26, 3.57, 4.31], [1.12, 7.63, 9.72], [9.18, 5.89, 7.43], [7.72, 5.13, 5.58], [0.09, 3.86, 6.71], [5.19, 6.65, 2.91], [2.98, 2.06, 0.3], [7.18, 5.91, 0.72], [3.15, 4.26, 7.15], [9.73, 3.56, 9.28], [7.69, 10.33, 5.48], [2.8, 6.12, 5.18], [9.79, 0.38, 8.46], [0.27, 1.51, 3.01], [4.1, 10.42, 9.38], [7.15, 8.12, 6.71], [4.83, 2.15, 8.5], [4.0, 1.69, 6.04], [0.33, 6.3, 2.01], [5.64, 10.54, 4.03], [8.67, 7.51, 1.96], [5.81, 0.92, 0.44], [3.28, 7.12, 7.81], [4.58, 8.12, 5.18], [0.05, 9.18, 3.56], [0.57, 5.13, 4.4], [7.55, 1.42, 8.04], [3.65, 1.87, 3.11], [5.34, 5.94, 6.7], [7.71, 5.34, 2.99], [7.12, 2.29, 5.37], [9.52, 9.33, 0.41], [1.57, 3.57, 1.79]], "Ti": [[7.25, 3.86, 4.13], [1.19, 6.25, 0.3], [4.34, 5.51, 4.16], [5.93, 9.21, 5.47], [9.06, 5.6, 1.51], [7.02, 7.13, 2.62], [8.85, 9.06, 4.53], [9.57, 5.0, 5.55], [5.46, 9.67, 0.01], [7.07, 6.2, 7.08], [3.94, 0.61, 7.5], [6.5, 4.91, 9.78], [0.42, 3.27, 3.31], [1.83, 4.55, 6.04]]}}, "density": {"method": "The volume that VASP's r²SCAN+rVV10 gave after the learned potential's quench.", "known_error": "It was 4% from the measured density (root mean square) in 45 oxide glasses and dense films.", "g_per_cm3": 5.27}, "thermal_conductivity": {"method": "Calculated by the harmonic theory of Allen and Feldman, in r²SCAN+rVV10 without spin, by our plane-wave PAW DFT code. That relaxed the cell's atoms again at its volume, to 0.003 eV/Å, and found its force constants by perturbation theory, at 500 eV and Γ. They were interpolated to 4×4×4 wavevectors, with the long-ranged forces of the Born charges. A mode's diffusivity sums its couplings to the others by the heat flux, and we gave that sum's delta function a Gaussian's standard deviation of 1.3 meV, which is four spacings of the lower half of the modes. The modes have Bose–Einstein statistics, and the structure is frozen at every temperature. Anharmonicity, the long free paths of sound waves, any electrons' heat and a film's interfaces are left out.", "known_error": "It usually reads low, and it failed its check on films. For about 55 bulk oxide glasses at room temperature, it gave a median 0.8 of the measured value, and 0.65 to 1.1 for eight in ten. About a quarter of those were measured as diffusivities, which we multiplied by our own heat capacities. For 19 oxide and nitride films the median was 0.8 too, but that range was 0.5 to 1.6, and it predicted the changes between one laboratory's films no better than assuming none. In–Zn and In–Ga–Zn oxides read 0.45 to 0.75, and no oxide of Hf or Zr could be checked. Other temperatures are nearly unchecked, and the cold values can be much lower still, as Si₃N₄'s was at 100 K.", "at_300_k_w_per_m_k": 1.04, "along_x_y_and_z_at_300_k_w_per_m_k": [1.04, 1.01, 1.06], "by_temperature_w_per_m_k": {"100 K": 0.419, "150 K": 0.639, "200 K": 0.812, "250 K": 0.941, "300 K": 1.04, "400 K": 1.16, "500 K": 1.23, "600 K": 1.27}}, "dielectric_response": {"method": "Perturbation theory in r²SCAN+rVV10 by our DFT code, on a shifted 2×2×2 mesh, with the ions' part from the harmonic modes at Γ. One soft mode can dominate that part in a cell.", "known_error": "These weren't themselves checked against measurements. In 356 oxide cells both constants were a median 2% above those of a method in VASP, whose static constant erred by about 25% against measured oxides. That one was 1.6 to 1.8 times too high for five of nine films with much La or Zr, and only 0.4 to 0.6 of the four highest measured constants, those of Nb₂O₅, SrTa₂O₆, LaLuO₃ and a bismuth borate.", "electronic_dielectric_constant": 4.25, "static_dielectric_constant": 19.0, "mean_born_charges_e": {"Al": 3.09, "Hf": 4.94, "O": -2.3, "Ti": 4.73}}, "run_times": ["r²SCAN+rVV10 relaxation, perturbation theory with a field and Allen–Feldman sums in our DFT code (104 atoms): 594 s on 16 vCPUs (AMD EPYC)."]}